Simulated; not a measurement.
{"formula": "BeSnAsP", "space_group": "I2_12_12_1", "property": "relaxed structure and formation energy", "method": {"name": "r²SCAN", "program": "dft", "known_error": "On compounds other than oxides and halides in our tests, it missed measured formation enthalpies by 0.06 eV per atom and volumes by 1.6% on average. Its competing phases and elements may have used one too. Put on one zero, their energies agreed within 0.13 meV per atom in nine of ten, but about one magnetic run in fifty ended in another state."}, "notes": ["A learned potential took the relaxation's first steps, and DFT finished it. No distortion of lower symmetry was looked for, except any that an order of spins or orbitals brings, so the crystal may be unstable against one.", "The values with spin–orbit coupling rest on a further run, with no atom moved. All the others leave it out.", "The hull is built from a list of measured and predicted phases of these elements, in the same method. Most of those were relaxed by a learned potential and then loosely by DFT, which in a few left the potential's cell as it was.", "Our list of phases has no other structure of this formula, so none was compared."], "structure": {"cell": {"a": 5.509, "b": 5.508, "c": 11.087}, "sites": [["Be", "4c", 0, 0.25, 0.1321], ["Sn", "4c", 0, 0.25, 0.6268], ["As", "4b", 0.25, 0.443, 0], ["P", "4a", 0.2026, 0, 0.25]], "relaxed_in": "r²SCAN", "before_relaxation": {"source": "a calculated one from the Open Quantum Materials Database", "space_group": "I2_12_12_1", "cell": {"a": 5.533, "b": 5.538, "c": 11.174}, "sites": [["Be", "4c", 0, 0.25, 0.1328], ["Sn", "4c", 0, 0.25, 0.627], ["As", "4b", 0.25, 0.4386, 0], ["P", "4a", 0.1993, 0, 0.25]]}}, "values": {"formation_energy_eV_per_atom": -0.268, "energy_above_hull_meV_per_atom": 8, "cohesive_energy_eV_per_atom": 3.6, "band_gap_eV": 0.99, "gap_is_direct": false, "least_direct_gap_eV": 1.18, "density_g_per_cm3": 4.61, "volume_Å3_per_atom": 21.02, "magnetic_order": "none", "formation_energy_with_spin_orbit_eV_per_atom": -0.267, "band_gap_with_spin_orbit_eV": 0.95, "least_direct_gap_with_spin_orbit_eV": 1.14, "dimensions_of_bonding": 3, "is_polar": false, "nearest_neighbours_Å": {"Be–P": 2.2, "Be–As": 2.27, "Sn–P": 2.54}, "neighbours": {"Be": "2 P at 2.20 Å and 2 As at 2.27 Å [BeP₂As₂ tetrahedron, angles 100 to 113°]", "Sn": "2 P at 2.54 Å and 2 As at 2.59 Å [SnP₂As₂ tetrahedron, angles 106 to 115°]", "As": "2 Be at 2.27 Å (124° apart) and 2 Sn at 2.59 Å", "P": "2 Be at 2.20 Å (119° apart) and 2 Sn at 2.54 Å"}, "shortest_distances_of_other_pairs_Å": {"Be–Be": 3.8, "Be–Sn": 3.84, "Sn–Sn": 3.88}, "lowest_mixture_of_other_formulas": [{"formula": "BeSnAs2", "space_group": "I-42d", "share_of_atoms": 0.5, "formation_energy_eV_per_atom": -0.252, "structure_is_from": "the Materials Project"}, {"formula": "BeP2", "space_group": "C2/c", "share_of_atoms": 0.375, "formation_energy_eV_per_atom": -0.401, "structure_is_from": "the Materials Project"}, {"formula": "Sn", "share_of_atoms": 0.125}], "energy_above_that_mixture_meV_per_atom": 8}, "notes_on_the_results": {"notes": ["Through its 2 As and 2 P, Be shares corners with 4 Be (Be–P/As–Be 119 to 124°) and 8 Sn. Through its 2 As and 2 P, Sn shares corners with 8 Be and 4 Sn (Sn–P/As–Sn 99 to 100°).", "The formation energy is relative to hcp Be, grey Sn, black As (not its usual form) and black P (measured enthalpies usually start from red P or else from white P, which lies higher).", "No moments survive from a start with parallel spins.", "The band gap is indirect, from Γ to a point near k = (0, 0, 0.67). The least direct gap lies at a point near k = (0, 0, 0.07). Here k is in the reciprocal axes of the conventional cell.", "At its size, the gap in r²SCAN is typically 20 to 40% too narrow, by our tests, and can be under half the real one."]}, "run_times": {"relaxation_and_ground_state": ["The learned potential PET-MAD, first guess at the structure, which DFT may not use (8 atoms): 11 s on 4 vCPUs (AMD EPYC).", "r²SCAN single point, 3 runs (8 atoms): from 8 s (75 k-points) to 13 s (48 k-points, spin-polarised) on 4 vCPUs, summing to 30 s.", "r²SCAN relaxation (8 atoms, 48 k-points, 6 steps): 10 s on 4 vCPUs (AMD EPYC).", "r²SCAN single point with band energies, 4 runs (8 atoms, 128 k-points): from 9 s (bands at 12 k-points) to 20 s (bands at 142 k-points) on 4 vCPUs (AMD EPYC), summing to 49 s.", "r²SCAN+SOC single point with band energies (8 atoms, 75 k-points, bands at 12 k-points): 9 s on 16 vCPUs (AMD EPYC).", "Together these used 9.1 vCPU-minutes."]}}